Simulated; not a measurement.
{"formula": "CaMg2AsP", "space_group": "P3m1", "property": "relaxed structure and formation energy", "method": {"name": "r²SCAN", "program": "dft", "known_error": "On compounds other than oxides and halides in our tests, it missed measured formation enthalpies by 0.06 eV per atom and volumes by 1.6% on average. Its competing phases and elements may have used one too. Put on one zero, their energies agreed within 0.13 meV per atom in nine of ten, but about one magnetic run in fifty ended in another state."}, "notes": ["A learned potential took the relaxation's first steps, and DFT finished it. No distortion of lower symmetry was looked for, except any that an order of spins or orbitals brings, so the crystal may be unstable against one.", "The hull is built from a list of measured and predicted phases of these elements, in the same method. Most of those were relaxed by a learned potential and then loosely by DFT, which in a few left the potential's cell as it was.", "A label such as Mg1 counts that element's sites, in the structure's order.", "Our list of phases has no other structure of this formula, so none was compared.", "The gap in r²SCAN is typically 20 to 30% too narrow, by our tests."], "values": {"formation_energy_eV_per_atom": -1.137, "energy_above_hull_meV_per_atom": 4, "cohesive_energy_eV_per_atom": 3.49, "band_gap_eV": 1.73, "gap_is_direct": false, "least_direct_gap_eV": 2.7, "density_g_per_cm3": 2.88, "volume_Å3_per_atom": 22.4, "magnetic_order": "none", "dimensions_of_bonding": 3, "is_polar": true, "nearest_neighbours_Å": {"Mg–P": 2.59, "Mg–As": 2.62, "Ca–P": 3.04}, "neighbours": {"Ca": "3 P at 3.04 Å and 3 As at 3.05 Å [CaP₃As₃ octahedron]", "Mg1": "3 P at 2.59 Å and 1 As at 2.74 Å [MgP₃As tetrahedron]", "Mg2": "3 As at 2.62 Å and 1 P at 2.64 Å [MgAs₃P tetrahedron]", "As": "4 Mg (3 at 2.62 and 1 at 2.74 Å) and 3 Ca at 3.05 Å", "P": "4 Mg (3 at 2.59 and 1 at 2.64 Å) and 3 Ca at 3.04 Å"}, "shortest_distances_of_other_pairs_Å": {"Mg–Mg": 3.11, "Ca–Mg": 3.53}, "lowest_mixture_of_other_formulas": [{"formula": "CaMg2As2", "space_group": "P-3m1", "share_of_atoms": 0.5, "formation_energy_eV_per_atom": -1.137, "structure_is_from": "the Materials Project"}, {"formula": "CaMg2P2", "space_group": "P-3m1", "share_of_atoms": 0.5, "formation_energy_eV_per_atom": -1.145, "structure_is_by_analogy": true}], "energy_above_that_mixture_meV_per_atom": 4}, "structure": {"cell": {"a": 4.288, "c": 7.034}, "sites": [["Ca", "1a", 0, 0, 0], ["Mg", "1b", "1/3", "2/3", 0.3573], ["Mg", "1c", "2/3", "1/3", 0.626], ["As", "1b", "1/3", "2/3", 0.7464], ["P", "1c", "2/3", "1/3", 0.2509]], "relaxed_in": "r²SCAN", "before_relaxation": {"source": "a calculated one from the Open Quantum Materials Database", "space_group": "P3m1", "cell": {"a": 4.305, "c": 7.037}, "sites": [["Ca", "1a", 0, 0, 0], ["Mg", "1b", "1/3", "2/3", 0.3554], ["Mg", "1c", "2/3", "1/3", 0.6248], ["As", "1b", "1/3", "2/3", 0.7471], ["P", "1c", "2/3", "1/3", 0.2484]]}}, "notes_on_the_results": {"notes": ["Through its 3 As and 3 P, Ca shares edges with 6 Ca and 6 Mg, and corners with 12 Mg. Through its 1 As and 3 P, Mg1 shares edges with 3 Ca and 3 Mg, and corners with 6 Ca and 6 Mg (Mg–P–Mg 112°). Through its 3 As and 1 P, Mg2 shares edges with 3 Ca and 3 Mg, and corners with 6 Ca and 6 Mg (Mg–As–Mg 110°).", "The formation energy is relative to fcc Ca, hcp Mg, black As (not its usual form) and black P (measured enthalpies usually start from red P or else from white P, which lies higher).", "No moments survive from a start with parallel spins.", "The band gap is indirect, from Γ to M. The least direct gap lies at Γ."]}, "run_times": {"relaxation_and_ground_state": ["The learned potential PET-MAD, first guess at the structure, which DFT may not use (5 atoms): 18 s on 4 vCPUs (AMD EPYC).", "r²SCAN single point, 2 runs (5 atoms): 10 s (450 k-points) and 11 s (108 k-points, spin-polarised) on 4 vCPUs (AMD EPYC).", "r²SCAN relaxation (5 atoms, 108 k-points, 3 steps): 8 s on 4 vCPUs (AMD EPYC).", "r²SCAN single point with band energies, 2 runs (5 atoms, 108 k-points): 6 s (bands at 8 k-points) and 11 s (bands at 70 k-points) on 4 vCPUs (AMD EPYC).", "Together these used 4.3 vCPU-minutes."]}}